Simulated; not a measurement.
{"material": "A free film of polar orthorhombic (Pca2₁) Hf0.5Zr0.5O2 with (100) faces, 6 layers of cations thick, with its lattice free, bare", "series": ["A free film of polar orthorhombic (Pca2₁) Hf0.5Zr0.5O2 with (100) faces, 6 layers of cations thick, bare. What changes is the strain.", "A free film of a compound in the phase polar orthorhombic (Pca2₁) with (100) faces, 6 layers of cations thick, with its lattice free, bare. What changes is the compound.", "A free film of Hf0.5Zr0.5O2 with faces that come from the fluorite cube's {100}, 6 layers of cations thick, with its lattice free, bare. What changes is the phase and its face.", "A free film of polar orthorhombic (Pca2₁) Hf0.5Zr0.5O2 with (100) faces, with its lattice free, bare. What changes is the thickness."], "method": "Plane-wave PAW DFT in VASP 6.6.1, with static nuclei and a 600 eV cutoff, on a neutral periodic film of Zr6Hf6O24 with 14 Å of vacuum and a dipole correction. It was cut from the crystal's r²SCAN+rVV10 structure (indexed on a cell of 5.248, 5.039 and 5.061 Å at 90.0°, 90.2° and 90.0°), with a face of 5.039 × 5.061 Å at 90.0°. Hf and Zr fill alternate planes, which cross the film. Energies are on a 2×2 k-mesh that is shifted off Γ. Levels are on a 2×2 one with Γ, which can miss a band's edge, and so are HSE06's energies, as differences from r²SCAN+rVV10's. One-shot HSE06 is HSE06's energy and levels on r²SCAN+rVV10's orbitals, without self-consistency. There is no vibrational energy, substrate or electrode. It began as the film that was found at that lattice with the help of the learned potential PET-MAD, whose search is in its own record, and r²SCAN+rVV10 then relaxed its atoms and its face's cell, with steps from PET-MAD. Areas are those before that, and its bonds are compared with the crystal's with that strain undone. That ended out of its phase, so it also freed 1 other form from that lattice. This one ended lowest, and came from another start than the first. The energy gained by freeing the lattice counts from the lower of that start and the first. Every atom was free, with no symmetry. The other functionals' values are single points on that structure and on its crystal's. By our own marks, a film keeps its phase if at most a twentieth of its middle layers' bonds break, as few are new, and as vectors they lie within 0.35 Å of the crystal's on average. A bond that moves by over 1.2 Å counts as broken.", "known_errors": ["r²SCAN+rVV10's bare surface energies, as means over Wulff shapes, against 17 measured on oxides, nearly all by calorimetry on powders: 28% off on average (our mark is 25%), and 7 are too large in size; the changes between them are 79% off (mark 50%), and 37 of 49 go the right way. This missed our marks. The measurements disagree too: monoclinic ZrO2 has 3.45 J/m² by its heat of solution (Radha et al., 2009), and 1.93 by that of adsorbing water (Drazin and Castro, 2015).", "r²SCAN+rVV10's shifts of the outer atoms, against 18 from diffraction on TiO2, Al2O3, MgO and ZnO: 64% off on average (our mark is 40%), and 12 are too large in size; 16 of 18 have the right sign. This missed our marks.", "The crystals' ionisation energies in HSE06, one-shot or self-consistent, against 9 from photoemission on oxides and GaN: 7% off on average (our mark is 10%), and 3 are too large in size; the changes between them are 71% off (mark 50%), and 24 of 27 go the right way. This missed our marks.", "A search with twice the effort, from another seed, found a lower form, by over 0.02 J/m², in 0 of 40 bare films that keep their phase. The largest gain was 0.00 J/m², or 0% of their mean surface energy.", "The records give the forms so found, but a film with no such start may have missed as much.", "In PBEsol, Quantum ESPRESSO's energies for each area differ from VASP's by 1.1% on average, in 82 of our bare films.", "On average over the 306 of our bare Hf0.5Zr0.5O2 films that had both, one-shot HSE06 differs from self-consistent HSE06 by 0.2% in the energy for each area, +0.05 eV (+0.6%) in the ionisation energy and +0.13 eV (+2.4%) in the gap."], "doubts": ["Some of these results are doubtful; see the notes after them."], "thickness_at_the_crystal's_density_nm": 1.57, "r²SCAN+rVV10_phase": "Of the 42 bonds that its middle has as cut, it has broken 8, and it has made 4 new. As vectors they lie 0.67 Å from the crystal's. The coordination there is 6.5. So it has left its phase, as it was cut. Of the compound's crystals that we calculated, each turned and strained to fit, the nearest to its middle is tetragonal (P4₂/nmc), with the atoms a root-mean-square 0.21 Å off, and the next is non-polar orthorhombic (Pbcn), at 0.44 Å. That is no close fit.", "energies": {"about": "The film's energy over that of its crystal, for the area of its two faces, so it's their mean.", "excess_energy_J_per_m2": {"r²SCAN+rVV10": 1.362, "r²SCAN": 1.059, "PBEsol": 0.978, "LDA": 1.278, "one-shot HSE06": 0.864, "HSE06": 0.861, "spread_as_percent_of_the_main_value": 37}, "the_compound's_usual_phase": "monoclinic (P2₁/c)", "the_film's_energy_over_that_phase's_crystal_meV_per_cation": {"r²SCAN+rVV10": 399.9, "r²SCAN": 335.7, "PBEsol": 314.6, "LDA": 382.3, "one-shot HSE06": 295.3, "HSE06": 294.9}, "its_own_crystal's_part_of_that_meV_per_cation": {"r²SCAN+rVV10": 38.7, "r²SCAN": 54.6, "PBEsol": 55.2, "LDA": 43.3, "one-shot HSE06": 66.1, "HSE06": 66.5}}, "r²SCAN+rVV10_stress": {"principal_strains_percent": [8.37, -5.47], "energy_gained_by_freeing_the_lattice_meV_per_cation": 123.8}, "r²SCAN+rVV10_polarisation": {"the_crystal's_bound_charge_by_formal_charges": "0.04 e on each face of the cell (3 μC/cm²), positive on the top"}, "levels_eV": {"the_top's_vacuum_over_the_bottom's": {"r²SCAN+rVV10": 0.0, "r²SCAN": 0.0, "PBEsol": 0.0, "LDA": 0.0, "HSE06": 0.0}, "about_the_edges": "Against the vacuum beside each face. The film's own edges are its last filled and first empty levels, wherever in the film they lie.", "the_film's_own_edges": {"r²SCAN+rVV10": {"top": {"ionisation_energy": 8.33, "electron_affinity": 3.52}, "bottom": {"ionisation_energy": 8.32, "electron_affinity": 3.51}, "gap": 4.81}, "one-shot HSE06": {"top": {"ionisation_energy": 9.11, "electron_affinity": 3.02}, "bottom": {"ionisation_energy": 9.11, "electron_affinity": 3.02}, "gap": 6.09}, "HSE06": {"top": {"ionisation_energy": 9.09, "electron_affinity": 3.13}, "bottom": {"ionisation_energy": 9.09, "electron_affinity": 3.12}, "gap": 5.97}}}, "r²SCAN+rVV10_structure": {"about": "Coordinations are Hoppe's effective ones, with their weighted bond lengths. An anion's charge is Bader's, with its hydrogens'. A face's anions are those down to 1.2 Å under its outer layer of cations.", "space_group_within_0.05_A": "P-1", "its_cut_leaves_two_like_faces": true, "the_crystal": {"coordination": 6.8, "bond_A": 2.139, "bader_charge_e": 2.67, "anions": ["4 O on 3 cations at 2.11 Å, -1.33 e", "4 O on 4 cations at 2.18 Å, -1.34 e"]}, "layers_of_cations_from_the_top": {"coordination": [5.1, 6.2, 6.5, 6.5, 6.2, 5.1], "bond_A": [2.069, 2.112, 2.121, 2.121, 2.112, 2.069], "bader_charge_e": [2.61, 2.64, 2.65, 2.65, 2.64, 2.61]}, "spacings_between_them_A": [2.428, 2.855, 2.414, 2.855, 2.428], "their_changes_from_the_crystal's_percent": [-7.5, 8.8, -8.0, 8.8, -7.5], "each_face's_anions_and_any_foreign_ones_inside": {"top": ["2 O on 2 cations at 1.98 Å, -1.24 e", "2 O on 4 cations at 2.22 Å, -1.37 e"], "bottom": ["2 O on 2 cations at 1.98 Å, -1.24 e", "2 O on 4 cations at 2.22 Å, -1.37 e"]}, "cell_A": [[5.123, 0.349, 0.0], [0.35, 5.124, 0.0], [0.0, 0.0, 29.0]], "fractional_positions": {"O": "0.3292 0.8093 0.7595; 0.8377 0.3081 0.7594; 0.8308 0.8113 0.6965; 0.3361 0.3060 0.6962; 0.3337 0.8143 0.6682; 0.8383 0.3079 0.6680; 0.8930 0.8716 0.6056; 0.3991 0.3704 0.6049; 0.4314 0.9103 0.5769; 0.9372 0.4087 0.5764; 0.9953 0.9742 0.5121; 0.4979 0.4692 0.5118; 0.5012 0.9799 0.4882; 0.0038 0.4751 0.4879; 0.0618 0.0404 0.4236; 0.5676 0.5388 0.4230; 0.5998 0.0786 0.3951; 0.1060 0.5775 0.3944; 0.1603 0.1411 0.3320; 0.6650 0.6348 0.3318; 0.6626 0.1431 0.3038; 0.1679 0.6378 0.3035; 0.1610 0.1411 0.2406; 0.6696 0.6399 0.2405", "Zr": "0.5835 0.5589 0.7248; 0.0825 0.5557 0.6397; 0.7501 0.7266 0.5419; 0.2491 0.7226 0.4580; 0.9163 0.8932 0.3602; 0.4152 0.8902 0.2752", "Hf": "0.0832 0.0584 0.7227; 0.5800 0.0569 0.6403; 0.2518 0.2256 0.5413; 0.7473 0.2237 0.4587; 0.4188 0.3920 0.3596; 0.9155 0.3907 0.2773"}}, "notes_on_the_results": {"doubts": ["This film has left the phase that it was cut from, so its values are those of the lowest form that was found, and its energy for each area isn't that phase's surface energy. "]}, "run_times": ["a crystal's r²SCAN+rVV10 relaxation in VASP, with steps from PET-MAD, 5 runs (12 to 24 atoms): 246 to 776 s each on 16 vCPUs (AMD EPYC, Intel Xeon).", "a search of the faces with the learned potential PET-MAD, 2 runs (36 atoms): 199 to 308 s each on 16 vCPUs (AMD EPYC, Intel Xeon).", "a film's r²SCAN+rVV10 relaxation in VASP, with steps from PET-MAD, 6 runs (36 atoms): 528 to 2,173 s each on 16 vCPUs (AMD EPYC, Intel Xeon).", "relaxations with the learned potential PET-MAD, 2 runs (36 atoms): 28 to 48 s each on 8 vCPUs (Intel Xeon).", "a film's single points in VASP, in r²SCAN+rVV10, r²SCAN, PBEsol and the LDA, with Bader's charges by critic2 (36 atoms): 547 s on 16 vCPUs (Intel Xeon).", "a film's one-shot HSE06 single point in VASP, after one in r²SCAN+rVV10 (36 atoms): 431 s on 16 vCPUs (AMD EPYC).", "a film's HSE06 single point in VASP, after one in r²SCAN+rVV10 (36 atoms): 1,722 s on 32 vCPUs (Intel Xeon).", "a crystal's single points in VASP, in r²SCAN+rVV10, r²SCAN, PBEsol and the LDA, with Bader's charges by critic2 (12 atoms): 170 s on 8 vCPUs (AMD EPYC).", "a crystal's one-shot HSE06 single point in VASP, after one in r²SCAN+rVV10, 3 runs (12 atoms): 130 to 210 s each on 8 vCPUs (AMD EPYC).", "a crystal's HSE06 single point in VASP, after one in r²SCAN+rVV10 (12 atoms): 836 s on 16 vCPUs (AMD EPYC).", "a crystal's single points in VASP, in r²SCAN+rVV10, r²SCAN, PBEsol and the LDA, with Bader's charges by critic2, 2 runs (12 atoms): 169 to 322 s each on 16 vCPUs (AMD EPYC).", "a crystal's HSE06 single point in VASP, after one in r²SCAN+rVV10, 2 runs (12 atoms): 929 to 1,161 s each on 32 vCPUs (AMD EPYC)."]}